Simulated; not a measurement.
{"subject": "Diffusion of Ni along the Σ7 (21-30)[0001] symmetric tilt boundary of Ru (hcp)", "series": ["Solutes and the host's own atoms diffusing along the Σ7 (21-30)[0001] symmetric tilt boundary of Ru (hcp), in which the moving element changes", "Diffusion of Ni along grain boundaries of Ru (hcp), in which the boundary changes", "Diffusion of Ni along the Σ7 (21-30)[0001] symmetric tilt boundary of metals, in which the host changes"], "method": "Plane-wave PAW r²SCAN, at a cutoff of 480 eV, with no spin–orbit coupling, zero-point energy, tunnelling or entropy. The periodic cell has 108 sites and one defect, 8.3 Å from its images. Its size is fixed, as are the atoms at its second boundary, 12.2 Å away. The perfect crystal's cell has 96 sites, and meshes that are about as dense. A learned potential proposed the defect's forms and the hops between them, some of several atoms at once, within about 4.5 Å of the boundary. An optimiser of ours then relaxed on r²SCAN's forces the forms that might be lowest, and the forms and saddles of the lowest routes, aiming at 0.03 eV/Å, on 6 k-points and with a Gaussian smearing of 0.25 eV. It passed by those of the host's hops that the potential, corrected by the case's DFT results, put about 0.3 eV or more under their route's top. For some lesser hop it found only a path that stays under the route's top, and no saddle. Hops in which atoms pass from site to site in a ring round the cell were left out. Each relaxed hop was traced from end to end, in steps that move no atom by more than about 1 Å, so a short one may have no points but its ends and its top. No frequencies were calculated. Each energy is a single point on 39 k-points, with a search for lower electronic states, extrapolated from a smearing of 0.15 eV. There the program solves a few k-points and interpolates to the rest, and the search's trials take a coarser mesh. The other methods are such single points on r²SCAN's deciding structures, on 39 k-points, scaled to their own volume of Ru: PBEsol (360 eV, lengths × 0.9954) and RPBE (360 eV, lengths × 1.0116). Lengths, charges and moments are r²SCAN's. A route is a chain of hops that carries Ni on without end, at least partly along the named direction, and its migration barrier is its highest point over that defect's lowest form. A guest and its vacancy or extra atom travel together, within about half the cell's width, so routes on which they part are left out. Each activation energy counts from the lowest state in its own cell, so where the boundary binds the mover it can have a higher one than the crystal and still carry more. An activation energy adds the cost of forming that defect from the lowest state of Ni in the same cell, with the host's atoms taken from or given to the perfect crystal.", "known_errors": "In random cases without a gap, a second search, twice as hard and on another potential, changed the easiest direction's value by 0.03 eV on average (2% of the mean value), and by over 0.1 eV in 4 of 32, and the other direction's by 0.02 eV on average (1% of the mean value), and by over 0.1 eV in 3 of 32. In tests, mostly of metals' grain boundaries, a new search in a cell of about twice the area changed the easiest direction's value by 0.15 eV on average (8% of the mean value), and by over 0.1 eV in 7 of 12, and the other direction's by 0.13 eV on average (6% of the mean value), and by over 0.1 eV in 3 of 11. One ordered boundary or interface at 0 K isn't a real one, which is more disordered and has many routes.", "lab_check": "This sort missed its lab check, of activation energies in metals. Differences between guests in one metal were off by 0.41 eV, or 148% of their measured size. Differences between metals' self-diffusion were off by 0.50 eV, or 54% of their measured size. Most guests' measurements are of the triple product, which includes segregation, and were compared with the route's top over the guest in the perfect crystal. The median of three of our higher-energy boundaries stood for a polycrystal. Each was taken in its easiest direction, though a real polycrystal needs the harder ones too.", "clean_boundary": {"method": "r²SCAN", "crystal": "hcp", "sigma": 7, "disorientation_deg": 21.79, "energy_J_m2": 1.841, "excess_volume_A": 0.29, "work_of_separation_J_m2": 5.22, "roomiest_hole_radius_A": 2.02, "roomiest_hole_radius_in_the_bulk_A": 1.89, "repeat_in_coincidence_cells": 1, "found_by": "A search of 1,330 trials on interatomic potentials, ranked by the learned PET-MAD, varied the grains' slide, the boundary's number of atoms and its repeat, at the crystal's composition. r²SCAN relaxed the lowest candidates, and this is the lowest of those that ended soundly, or the simplest that ties with it."}, "doubts": ["Some of these results are doubtful; see the notes after them."], "in_the_perfect_crystal": [{"defect": "Ni on a site", "searched": {"PET-MAD": {"starts": 5, "forms": 1}, "r²SCAN": {"forms": 1}}, "forms": [{"form": "A", "Ni": {"neighbours_A": {"Ru": [2.63, 2.63, 2.63, 2.63, 2.63, 2.63, 2.69, 2.69, 2.69, 2.69, 2.7, 2.7]}, "next_atom_beyond_those_A": 3.78, "Voronoi_volume_A3": 13.3, "from_the_nearest_Ru_site_A": 0.0, "Bader_charge_e": 0.01, "moment_muB": -0.0}, "over_the_lowest_form_eV": {"r²SCAN": 0.0}}], "lowest_form_over_the_lowest_state_of_Ni_here_eV": {"r²SCAN": 0.0, "PBEsol": 0.0, "RPBE": 0.0}}, {"defect": "Ni in place of Ru, with one Ru vacancy", "searched": {"PET-MAD": {"starts": 40, "forms": 11, "paths": 31}, "r²SCAN": {"forms": 9, "paths": 3, "further_tops_looked_at": 2}}, "forms": [{"form": "A", "Ni": {"neighbours_A": {"Ru": [2.62, 2.62, 2.62, 2.63, 2.63, 2.66, 2.66, 2.68, 2.68, 2.69, 2.69]}, "next_atom_beyond_those_A": 3.76, "Voronoi_volume_A3": 14.2, "from_the_nearest_Ru_site_A": 0.01, "Bader_charge_e": 0.01, "moment_muB": 0.0}, "emptiest_Ru_site_before_it_was_emptied": {"neighbours_A": {"Ru": [2.64, 2.64, 2.64, 2.64, 2.64, 2.64, 2.7, 2.7, 2.7, 2.7, 2.7, 2.7]}, "next_atom_beyond_those_A": 3.78, "Voronoi_volume_A3": 13.5}, "nearest_atom_to_that_site_now_A": 2.59, "Ni_to_that_A": 2.65, "over_the_lowest_form_eV": {"r²SCAN": 0.0}}, {"form": "B", "Ni": {"neighbours_A": {"Ru": [2.62, 2.62, 2.62, 2.62, 2.63, 2.63, 2.68, 2.68, 2.69, 2.69, 2.72]}, "next_atom_beyond_those_A": 3.77, "Voronoi_volume_A3": 14.2, "from_the_nearest_Ru_site_A": 0.01, "Bader_charge_e": -0.0, "moment_muB": 0.0}, "emptiest_Ru_site_before_it_was_emptied": {"neighbours_A": {"Ru": [2.64, 2.64, 2.64, 2.64, 2.64, 2.64, 2.7, 2.7, 2.7, 2.7, 2.7, 2.7]}, "next_atom_beyond_those_A": 3.78, "Voronoi_volume_A3": 13.5}, "nearest_atom_to_that_site_now_A": 2.61, "Ni_to_that_A": 2.72, "over_the_lowest_form_eV": {"r²SCAN": 0.0}}, {"form": "C", "Ni": {"neighbours_A": {"Ru": [2.63, 2.63, 2.63, 2.63, 2.63, 2.63, 2.69, 2.69, 2.69, 2.69, 2.7, 2.7]}, "next_atom_beyond_those_A": 3.78, "Voronoi_volume_A3": 13.3, "from_the_nearest_Ru_site_A": 0.0, "Bader_charge_e": 0.02, "moment_muB": 0.0}, "emptiest_Ru_site_before_it_was_emptied": {"neighbours_A": {"Ru": [2.64, 2.64, 2.64, 2.64, 2.64, 2.64, 2.7, 2.7, 2.7, 2.7, 2.7, 2.7]}, "next_atom_beyond_those_A": 3.78, "Voronoi_volume_A3": 13.5}, "nearest_atom_to_that_site_now_A": 2.61, "Ni_to_that_A": 4.69, "over_the_lowest_form_eV": {"r²SCAN": 0.07}}], "lowest_form_over_the_lowest_state_of_Ni_here_eV": {"r²SCAN": 2.73, "PBEsol": 2.95, "RPBE": 2.56}, "main_hops": [{"hop": 1, "between_forms": ["B", "B"], "atoms_that_move_A": [["Ni", 2.73]], "Ni_at_the_top": {"neighbours_A": {"Ru": [2.33, 2.41, 2.41, 2.53, 2.8, 2.8, 2.8, 2.8]}, "next_atom_beyond_those_A": 3.47, "Voronoi_volume_A3": 16.4, "Bader_charge_e": 0.1, "moment_muB": -0.0}, "top_over_its_two_ends_eV": {"r²SCAN": [1.58, 1.58]}, "top_over_the_lowest_form_eV": {"r²SCAN": 1.58}}, {"hop": 2, "between_forms": ["B", "B"], "atoms_that_move_A": [["Ru", 2.66]], "Ru_at_the_top": {"neighbours_A": {"Ni": [2.38], "Ru": [2.45, 2.45, 2.56, 2.76, 2.76, 2.76, 2.77]}, "next_atom_beyond_those_A": 3.42, "Voronoi_volume_A3": 16.6, "Bader_charge_e": 0.07, "moment_muB": 0.35}, "top_over_its_two_ends_eV": {"r²SCAN": [2.06, 2.06]}, "top_over_the_lowest_form_eV": {"r²SCAN": 2.06}}, {"hop": 3, "between_forms": ["A", "B"], "atoms_that_move_A": [["Ru", 2.56]], "Ru_at_the_top": {"neighbours_A": {"Ru": [2.42, 2.46, 2.49], "Ni": [2.44]}, "next_atom_beyond_those_A": 2.86, "Voronoi_volume_A3": 17.2, "Bader_charge_e": 0.09, "moment_muB": 0.92}, "top_over_its_two_ends_eV": {"r²SCAN": [2.08, 2.08]}, "top_over_the_lowest_form_eV": {"r²SCAN": 2.08}}], "lowest_route_in_any_direction": {"hops_in_a_repeat": 5, "repeat_A": 2.7, "highest_hop": 3, "migration_barrier_eV": {"r²SCAN": 2.08, "PBEsol": 2.16, "RPBE": 1.96}}}, {"defect": "Ni as an interstitial, or on a site beside an interstitial Ru atom", "not_calculated": "The learned potential put this defect's forms, and any routes that it found, over 1 eV above another's."}], "at_the_boundary": [{"defect": "Ni on a site", "searched": {"PET-MAD": {"starts": 35, "forms": 19}, "r²SCAN": {"forms": 5}}, "forms": [{"form": "A", "Ni": {"height_A": 0.66, "neighbours_A": {"Ru": [2.35, 2.45, 2.51, 2.55, 2.56, 2.56, 2.59, 2.59, 2.72]}, "next_atom_beyond_those_A": 3.21, "Voronoi_volume_A3": 13.3, "from_the_nearest_Ru_site_A": 0.18, "Bader_charge_e": -0.02, "moment_muB": 0.0}, "over_the_lowest_form_eV": {"r²SCAN": 0.0}}, {"form": "B", "Ni": {"height_A": 1.82, "neighbours_A": {"Ru": [2.35, 2.48, 2.56, 2.56, 2.57, 2.58, 2.66, 2.66, 2.8, 2.8, 2.83]}, "next_atom_beyond_those_A": 3.52, "Voronoi_volume_A3": 13.0, "from_the_nearest_Ru_site_A": 0.04, "Bader_charge_e": 0.0, "moment_muB": 0.0}, "over_the_lowest_form_eV": {"r²SCAN": 0.09}}], "lowest_form_over_the_lowest_state_of_Ni_here_eV": {"r²SCAN": 0.0, "PBEsol": 0.0, "RPBE": 0.0}}, {"defect": "Ni in place of Ru, with one Ru vacancy", "searched": {"PET-MAD": {"starts": 292, "forms": 280, "paths": 562}, "r²SCAN": {"forms": 22, "paths": 11, "further_tops_looked_at": 9}}, "forms": [{"form": "A", "Ni": {"height_A": 0.7, "neighbours_A": {"Ru": [2.34, 2.39, 2.48, 2.51, 2.51, 2.55, 2.55, 2.56, 2.66]}, "next_atom_beyond_those_A": 3.25, "Voronoi_volume_A3": 12.8, "from_the_nearest_Ru_site_A": 0.22, "Bader_charge_e": -0.03, "moment_muB": -0.0}, "emptiest_Ru_site_before_it_was_emptied": {"height_A": 0.61, "neighbours_A": {"Ru": [2.38, 2.41, 2.55, 2.62, 2.62, 2.65, 2.65, 2.69, 2.91, 3.07, 3.07]}, "next_atom_beyond_those_A": 3.51, "Voronoi_volume_A3": 14.0}, "nearest_atom_to_that_site_now_A": 2.09, "Ni_to_that_A": 4.27, "over_the_lowest_form_eV": {"r²SCAN": 0.0}}, {"form": "B", "Ni": {"height_A": 1.8, "neighbours_A": {"Ru": [2.34, 2.46, 2.53, 2.53, 2.57, 2.57, 2.66, 2.66, 2.79, 2.81, 2.81]}, "next_atom_beyond_those_A": 3.5, "Voronoi_volume_A3": 12.9, "from_the_nearest_Ru_site_A": 0.03, "Bader_charge_e": 0.0, "moment_muB": 0.0}, "emptiest_Ru_site_before_it_was_emptied": {"height_A": 0.61, "neighbours_A": {"Ru": [2.38, 2.41, 2.55, 2.62, 2.62, 2.65, 2.65, 2.69, 2.91, 3.07, 3.07]}, "next_atom_beyond_those_A": 3.51, "Voronoi_volume_A3": 14.0}, "nearest_atom_to_that_site_now_A": 2.12, "Ni_to_that_A": 4.89, "over_the_lowest_form_eV": {"r²SCAN": 0.37}}, {"form": "C", "Ni": {"height_A": 3.2, "neighbours_A": {"Ru": [2.45, 2.51, 2.53, 2.57, 2.57, 2.61, 2.62, 2.62, 2.62, 2.9]}, "next_atom_beyond_those_A": 3.6, "Voronoi_volume_A3": 13.9, "from_the_nearest_Ru_site_A": 0.15, "Bader_charge_e": -0.02, "moment_muB": -0.0}, "emptiest_Ru_site_before_it_was_emptied": {"height_A": 1.77, "neighbours_A": {"Ru": [2.38, 2.56, 2.58, 2.58, 2.59, 2.6, 2.66, 2.66, 2.75, 2.75, 2.88]}, "next_atom_beyond_those_A": 3.57, "Voronoi_volume_A3": 13.3}, "nearest_atom_to_that_site_now_A": 2.06, "Ni_to_that_A": 2.68, "over_the_lowest_form_eV": {"r²SCAN": 0.64}}, {"form": "D", "Ni": {"height_A": 0.58, "neighbours_A": {"Ru": [2.62, 2.62, 2.62, 2.62, 2.63, 2.63, 2.64, 2.64, 2.64, 2.7, 2.75]}, "next_atom_beyond_those_A": 3.69, "Voronoi_volume_A3": 13.8, "from_the_nearest_Ru_site_A": 0.08, "Bader_charge_e": -0.02, "moment_muB": -0.0}, "emptiest_Ru_site_before_it_was_emptied": {"height_A": 0.61, "neighbours_A": {"Ru": [2.38, 2.41, 2.55, 2.62, 2.62, 2.65, 2.65, 2.69, 2.91, 3.07, 3.07]}, "next_atom_beyond_those_A": 3.51, "Voronoi_volume_A3": 14.0}, "nearest_atom_to_that_site_now_A": 2.1, "Ni_to_that_A": 2.84, "over_the_lowest_form_eV": {"r²SCAN": 0.96}}, {"form": "E", "Ni": {"height_A": 1.55, "neighbours_A": {"Ru": [2.57, 2.6, 2.6, 2.66, 2.66, 2.66, 2.72, 2.72, 2.72, 2.74]}, "next_atom_beyond_those_A": 3.33, "Voronoi_volume_A3": 15.4, "from_the_nearest_Ru_site_A": 0.23, "Bader_charge_e": 0.03, "moment_muB": 0.0}, "emptiest_Ru_site_before_it_was_emptied": {"height_A": 0.61, "neighbours_A": {"Ru": [2.38, 2.41, 2.55, 2.62, 2.62, 2.65, 2.65, 2.69, 2.91, 3.07, 3.07]}, "next_atom_beyond_those_A": 3.51, "Voronoi_volume_A3": 14.0}, "nearest_atom_to_that_site_now_A": 2.16, "Ni_to_that_A": 2.16, "over_the_lowest_form_eV": {"r²SCAN": 0.97}}, {"form": "F", "Ni": {"height_A": 0.63, "neighbours_A": {"Ru": [2.3, 2.44, 2.48, 2.51, 2.56, 2.58, 2.59, 2.68]}, "next_atom_beyond_those_A": 3.13, "Voronoi_volume_A3": 13.9, "from_the_nearest_Ru_site_A": 0.13, "Bader_charge_e": -0.04, "moment_muB": 0.0}, "emptiest_Ru_site_before_it_was_emptied": {"height_A": 0.56, "neighbours_A": {"Ru": [2.56, 2.59, 2.61, 2.62, 2.65, 2.65, 2.65, 2.66, 2.66, 2.66, 2.66]}, "next_atom_beyond_those_A": 3.6, "Voronoi_volume_A3": 13.4}, "nearest_atom_to_that_site_now_A": 2.4, "Ni_to_that_A": 2.62, "over_the_lowest_form_eV": {"r²SCAN": 1.09}}, {"form": "G", "Ni": {"height_A": 1.85, "neighbours_A": {"Ru": [2.34, 2.43, 2.53, 2.54, 2.56, 2.56, 2.68, 2.81, 2.83, 2.97]}, "next_atom_beyond_those_A": 3.44, "Voronoi_volume_A3": 14.1, "from_the_nearest_Ru_site_A": 0.08, "Bader_charge_e": 0.0, "moment_muB": 0.0}, "emptiest_Ru_site_before_it_was_emptied": {"height_A": 3.13, "neighbours_A": {"Ru": [2.58, 2.58, 2.61, 2.63, 2.63, 2.63, 2.64, 2.64, 2.64, 2.66, 2.79, 3.0]}, "next_atom_beyond_those_A": 3.71, "Voronoi_volume_A3": 13.3}, "nearest_atom_to_that_site_now_A": 2.45, "Ni_to_that_A": 2.52, "over_the_lowest_form_eV": {"r²SCAN": 1.48}}, {"form": "H", "Ni": {"height_A": 0.65, "neighbours_A": {"Ru": [2.32, 2.44, 2.45, 2.54, 2.54, 2.54, 2.54, 2.55]}, "next_atom_beyond_those_A": 3.27, "Voronoi_volume_A3": 13.7, "from_the_nearest_Ru_site_A": 0.16, "Bader_charge_e": -0.04, "moment_muB": 0.0}, "emptiest_Ru_site_before_it_was_emptied": {"height_A": 1.06, "neighbours_A": {"Ru": [2.41, 2.59, 2.59, 2.7, 2.73, 2.73, 2.74, 2.84, 2.9, 3.07, 3.07]}, "next_atom_beyond_those_A": 3.4, "Voronoi_volume_A3": 15.2}, "nearest_atom_to_that_site_now_A": 1.36, "Ni_to_that_A": 4.66, "host_atoms_well_off_their_sites": 2, "over_the_lowest_form_eV": {"r²SCAN": 1.68}}, {"form": "I", "Ni": {"height_A": 0.66, "neighbours_A": {"Ru": [2.32, 2.44, 2.55, 2.55, 2.55, 2.55, 2.55, 2.56]}, "next_atom_beyond_those_A": 3.31, "Voronoi_volume_A3": 14.2, "from_the_nearest_Ru_site_A": 0.24, "Bader_charge_e": -0.03, "moment_muB": -0.0}, "emptiest_Ru_site_before_it_was_emptied": {"height_A": 0.59, "neighbours_A": {"Ru": [2.64, 2.64, 2.64, 2.64, 2.65, 2.66, 2.66, 2.7, 2.71, 2.76, 2.88, 2.91]}, "next_atom_beyond_those_A": 3.68, "Voronoi_volume_A3": 14.0}, "nearest_atom_to_that_site_now_A": 2.11, "Ni_to_that_A": 2.72, "over_the_lowest_form_eV": {"r²SCAN": 1.83}}], "main_hops": [{"hop": 1, "between_forms": ["C", "G"], "atoms_that_move_A": [["Ni", 2.62]], "Ni_at_the_top": {"height_A": 2.37, "neighbours_A": {"Ru": [2.29, 2.38, 2.5, 2.61, 2.64, 2.67, 2.82, 2.91]}, "next_atom_beyond_those_A": 3.42, "Voronoi_volume_A3": 15.7, "Bader_charge_e": 0.03, "moment_muB": 0.0}, "top": "A saddle that converged only to 0.18 eV/Å.", "top_over_its_two_ends_eV": {"r²SCAN": [1.1, 0.26]}, "top_over_the_lowest_form_eV": {"r²SCAN": 1.74}}, {"hop": 2, "between_forms": ["E", "B"], "atoms_that_move_A": [["Ru", 2.64], ["Ru", 2.57]], "Ru_at_the_top": {"height_A": 1.31, "neighbours_A": {"Ru": [2.36, 2.42, 2.56, 2.57, 2.61, 2.79, 2.89]}, "next_atom_beyond_those_A": 3.14, "Voronoi_volume_A3": 16.0, "Bader_charge_e": 0.04, "moment_muB": 0.0}, "top_over_its_two_ends_eV": {"r²SCAN": [1.12, 1.72]}, "top_over_the_lowest_form_eV": {"r²SCAN": 2.09}}, {"hop": 3, "between_forms": ["I", "D"], "atoms_that_move_A": [["Ni", 2.64]], "Ni_at_the_top": {"height_A": 0.29, "neighbours_A": {"Ru": [2.28, 2.39, 2.42, 2.42]}, "next_atom_beyond_those_A": 2.73, "Voronoi_volume_A3": 15.7, "Bader_charge_e": 0.05, "moment_muB": -0.0}, "top_over_its_two_ends_eV": {"r²SCAN": [0.84, 1.7]}, "top_over_the_lowest_form_eV": {"r²SCAN": 2.66}}, {"hop": 4, "between_forms": ["H", "F"], "atoms_that_move_A": [["Ru", 2.57], ["Ru", 1.38], ["Ru", 1.1]], "Ru_at_the_top": {"height_A": 0.55, "neighbours_A": {"Ru": [2.44, 2.45, 2.56, 2.63, 2.71, 2.76, 2.89, 2.9], "Ni": [2.44]}, "next_atom_beyond_those_A": 3.14, "Voronoi_volume_A3": 15.1, "Bader_charge_e": -0.01, "moment_muB": 0.0}, "top_over_its_two_ends_eV": {"r²SCAN": [1.01, 1.59]}, "top_over_the_lowest_form_eV": {"r²SCAN": 2.69}}], "lowest_route_along_[0001]": {"hops_in_a_repeat": 12, "repeat_A": {"[0001]": 4.26, "[4-510]": 0.0}, "highest_hop": 2, "migration_barrier_eV": {"r²SCAN": 2.09, "PBEsol": 2.15, "RPBE": 1.85}}, "lowest_route_along_[4-510]": {"hops_in_a_repeat": 12, "repeat_A": {"[0001]": 0.0, "[4-510]": 7.15}, "highest_hop": 4, "migration_barrier_eV": {"r²SCAN": 2.69, "PBEsol": 2.82, "RPBE": 2.48}}}, {"defect": "Ni as an interstitial, or on a site beside an interstitial Ru atom", "searched": {"PET-MAD": {"starts": 195, "forms": 93, "paths": 1833}, "r²SCAN": {"forms": 31, "paths": 22, "further_tops_looked_at": 45}}, "forms": [{"form": "A", "Ni": {"height_A": 0.62, "neighbours_A": {"Ru": [2.14, 2.33, 2.44, 2.52, 2.52, 2.54, 2.55, 2.59, 2.6]}, "next_atom_beyond_those_A": 3.45, "Voronoi_volume_A3": 12.0, "from_the_nearest_Ru_site_A": 1.63, "Bader_charge_e": -0.09, "moment_muB": 0.0}, "over_the_lowest_form_eV": {"r²SCAN": 0.0}}, {"form": "B", "Ni": {"height_A": 1.78, "neighbours_A": {"Ru": [2.14, 2.34, 2.44, 2.51, 2.51, 2.55, 2.55, 2.58, 2.64]}, "next_atom_beyond_those_A": 3.46, "Voronoi_volume_A3": 12.1, "from_the_nearest_Ru_site_A": 0.82, "Bader_charge_e": -0.08, "moment_muB": 0.0}, "Ru_atom_farthest_off_a_site": {"height_A": 0.35, "neighbours_A": {"Ni": [2.14], "Ru": [2.54, 2.56, 2.57, 2.59, 2.62, 2.66, 2.66, 2.67]}, "next_atom_beyond_those_A": 3.39, "Voronoi_volume_A3": 13.8, "from_the_nearest_Ru_site_A": 1.34}, "Ni_to_that_A": 2.14, "host_atoms_well_off_their_sites": 2, "over_the_lowest_form_eV": {"r²SCAN": 0.03}}, {"form": "C", "Ni": {"height_A": 1.8, "neighbours_A": {"Ru": [2.14, 2.34, 2.43, 2.52, 2.53, 2.57, 2.58, 2.6, 2.67]}, "next_atom_beyond_those_A": 3.43, "Voronoi_volume_A3": 12.3, "from_the_nearest_Ru_site_A": 0.83, "Bader_charge_e": -0.08, "moment_muB": 0.0}, "Ru_atom_farthest_off_a_site": {"height_A": 0.33, "neighbours_A": {"Ni": [2.14], "Ru": [2.54, 2.55, 2.56, 2.58, 2.64, 2.64, 2.65, 2.66]}, "next_atom_beyond_those_A": 3.37, "Voronoi_volume_A3": 13.7, "from_the_nearest_Ru_site_A": 1.33}, "Ni_to_that_A": 2.14, "host_atoms_well_off_their_sites": 1, "over_the_lowest_form_eV": {"r²SCAN": 0.13}}, {"form": "D", "Ni": {"height_A": 1.56, "neighbours_A": {"Ru": [2.29, 2.46, 2.46, 2.55, 2.6, 2.61, 2.63, 2.65, 2.74, 3.04]}, "next_atom_beyond_those_A": 3.49, "Voronoi_volume_A3": 13.4, "from_the_nearest_Ru_site_A": 0.52, "Bader_charge_e": -0.01, "moment_muB": 0.0}, "Ru_atom_farthest_off_a_site": {"height_A": 0.47, "neighbours_A": {"Ru": [2.28, 2.37, 2.48, 2.59, 2.73, 2.74], "Ni": [2.29]}, "next_atom_beyond_those_A": 2.91, "Voronoi_volume_A3": 13.9, "from_the_nearest_Ru_site_A": 1.46}, "Ni_to_that_A": 2.29, "host_atoms_well_off_their_sites": 2, "over_the_lowest_form_eV": {"r²SCAN": 0.81}}, {"form": "E", "Ni": {"height_A": 2.52, "neighbours_A": {"Ru": [2.47, 2.56, 2.57, 2.61, 2.64, 2.64, 2.66, 2.74, 2.75, 2.76]}, "next_atom_beyond_those_A": 3.39, "Voronoi_volume_A3": 14.7, "from_the_nearest_Ru_site_A": 0.19, "Bader_charge_e": 0.0, "moment_muB": -0.0}, "Ru_atom_farthest_off_a_site": {"height_A": 0.47, "neighbours_A": {"Ru": [2.15, 2.48, 2.55, 2.58, 2.58, 2.59, 2.63, 2.66, 2.7]}, "next_atom_beyond_those_A": 3.43, "Voronoi_volume_A3": 13.4, "from_the_nearest_Ru_site_A": 1.46}, "Ni_to_that_A": 3.87, "host_atoms_well_off_their_sites": 2, "over_the_lowest_form_eV": {"r²SCAN": 1.1}}, {"form": "F", "Ni": {"height_A": 2.76, "neighbours_A": {"Ru": [2.32, 2.32, 2.33, 2.43, 2.49, 2.49, 2.64, 2.64, 2.69, 2.88]}, "next_atom_beyond_those_A": 3.38, "Voronoi_volume_A3": 12.0, "from_the_nearest_Ru_site_A": 0.53, "Bader_charge_e": -0.06, "moment_muB": 0.0}, "Ru_atom_farthest_off_a_site": {"height_A": 0.26, "neighbours_A": {"Ru": [2.31, 2.5, 2.55, 2.6, 2.65, 2.66, 2.66, 2.74, 2.77]}, "next_atom_beyond_those_A": 3.11, "Voronoi_volume_A3": 14.3, "from_the_nearest_Ru_site_A": 1.28}, "Ni_to_that_A": 4.08, "host_atoms_well_off_their_sites": 4, "over_the_lowest_form_eV": {"r²SCAN": 1.14}}, {"form": "G", "Ni": {"height_A": 1.0, "neighbours_A": {"Ru": [2.54, 2.6, 2.63, 2.63, 2.67, 2.67, 2.69, 2.69, 2.7, 2.73, 2.76, 3.16]}, "next_atom_beyond_those_A": 3.64, "Voronoi_volume_A3": 14.0, "from_the_nearest_Ru_site_A": 0.22, "Bader_charge_e": 0.02, "moment_muB": 0.0}, "Ru_atom_farthest_off_a_site": {"height_A": 0.49, "neighbours_A": {"Ru": [2.14, 2.46, 2.53, 2.54, 2.61, 2.65, 2.65, 2.74], "Ni": [2.54]}, "next_atom_beyond_those_A": 3.48, "Voronoi_volume_A3": 13.3, "from_the_nearest_Ru_site_A": 1.48}, "Ni_to_that_A": 2.54, "host_atoms_well_off_their_sites": 1, "over_the_lowest_form_eV": {"r²SCAN": 1.18}}], "main_hops": [{"hop": 1, "between_forms": ["E", "C"], "atoms_that_move_A": [["Ni", 2.48], ["Ru", 2.33], ["Ru", 1.45]], "Ni_at_the_top": {"height_A": 1.8, "neighbours_A": {"Ru": [2.32, 2.33, 2.39, 2.48, 2.5, 2.7]}, "next_atom_beyond_those_A": 3.18, "Voronoi_volume_A3": 14.7, "Bader_charge_e": 0.01, "moment_muB": 0.0}, "top_over_its_two_ends_eV": {"r²SCAN": [0.35, 1.33]}, "top_over_the_lowest_form_eV": {"r²SCAN": 1.45}}, {"hop": 2, "between_forms": ["E", "F"], "atoms_that_move_A": [["Ru", 1.64], ["Ru", 0.88]], "Ru_at_the_top": {"height_A": 1.82, "neighbours_A": {"Ru": [2.42, 2.44, 2.49, 2.55, 2.57, 2.64], "Ni": [2.44]}, "next_atom_beyond_those_A": 2.98, "Voronoi_volume_A3": 14.3, "Bader_charge_e": 0.01, "moment_muB": 0.0}, "top_over_its_two_ends_eV": {"r²SCAN": [0.39, 0.35]}, "top_over_the_lowest_form_eV": {"r²SCAN": 1.49}}, {"hop": 3, "between_forms": ["G", "one that isn't listed"], "atoms_that_move_A": [["Ni", 2.73], ["Ru", 2.72], ["Ru", 2.4], ["Ru", 2.17], ["Ru", 1.53]], "Ni_at_the_top": {"height_A": 1.69, "neighbours_A": {"Ru": [2.27, 2.28, 2.32, 2.43, 2.54, 2.64, 2.69, 2.76, 2.8, 2.84]}, "next_atom_beyond_those_A": 3.16, "Voronoi_volume_A3": 12.5, "Bader_charge_e": -0.02, "moment_muB": -0.0}, "top_over_the_lowest_form_eV": {"r²SCAN": 3.57}}, {"hop": 4, "between_forms": ["D", "G"], "atoms_that_move_A": [["Ru", 2.57], ["Ni", 2.56], ["Ru", 1.98], ["Ru", 1.11]], "Ni_at_the_top": {"height_A": 1.63, "neighbours_A": {"Ru": [2.15, 2.2, 2.3, 2.32, 2.48, 2.64, 2.68]}, "next_atom_beyond_those_A": 3.15, "Voronoi_volume_A3": 12.4, "Bader_charge_e": -0.1, "moment_muB": 0.0}, "top_over_its_two_ends_eV": {"r²SCAN": [2.76, 2.38]}, "top_over_the_lowest_form_eV": {"r²SCAN": 3.57}}], "lowest_route_along_[0001]": {"hops_in_a_repeat": 4, "repeat_A": {"[0001]": 4.26, "[4-510]": 0.0}, "highest_hop": 2, "migration_barrier_eV": {"r²SCAN": 1.49, "PBEsol": 1.61, "RPBE": 1.34}}, "lowest_route_along_[4-510]": {"hops_in_a_repeat": 7, "repeat_A": {"[0001]": 0.0, "[4-510]": 7.15}, "highest_hop": 4, "migration_barrier_eV": {"r²SCAN": 3.57, "PBEsol": 3.9, "RPBE": 3.38}}}], "result": {"in the perfect crystal": {"carried_in_r²SCAN_by": "Ni in place of Ru, with one Ru vacancy", "activation_energy_eV": {"r²SCAN": 4.82, "PBEsol": 5.11, "RPBE": 4.52}}, "along [0001]": {"carried_in_r²SCAN_by": "Ni as an interstitial, or on a site beside an interstitial Ru atom", "activation_energy_eV": {"r²SCAN": 2.11, "PBEsol": 2.31, "RPBE": 1.99}}, "along [4-510]": {"carried_in_r²SCAN_by": "Ni in place of Ru, with one Ru vacancy", "activation_energy_eV": {"r²SCAN": 3.44, "PBEsol": 3.7, "RPBE": 3.24}}, "segregation_energy_eV_negative_if_bound": {"r²SCAN": -0.54, "PBEsol": -0.59, "RPBE": -0.48}, "easiest_top_over_the_lowest_state_in_the_perfect_crystal_eV": {"r²SCAN": 1.57, "PBEsol": 1.71, "RPBE": 1.51}, "easiest_direction_less_the_perfect_crystal_eV": {"r²SCAN": -2.7, "PBEsol": -2.8, "RPBE": -2.52}, "agreement": "The methods agree on the sign. In r²SCAN, PBEsol and RPBE the activation energy is lower along the boundary. They span 0.28 eV, or 10% of the largest.", "with_the_segregation_energy_counted": {"about": "That difference plus the segregation energy is the change in the activation energy of the flux of Ni, while it's dilute and in equilibrium with the perfect crystal. A strongly bound one soon fills its sites, and then gains less.", "easiest_direction_less_the_perfect_crystal_eV": {"r²SCAN": -3.25, "PBEsol": -3.4, "RPBE": -3.01}, "agreement": "The methods agree on the sign. In r²SCAN, PBEsol and RPBE that flux has a lower activation energy along the boundary. They span 0.39 eV, or 11% of the largest."}, "log10_rates": {"about": "The common logarithm of (kT/h) exp(−E/kT), per second, with that activation energy as E. The prefactor is assumed, and entropies and correlation are left out, so it may be off by a few powers of ten.", "at_100_C": {"easiest direction": {"r²SCAN": -15.6, "PBEsol": -18.3, "RPBE": -14.0, "spread": 4.3}, "perfect crystal": {"r²SCAN": -52.2, "PBEsol": -56.1, "RPBE": -48.2, "spread": 7.9}}, "at_400_C": {"easiest direction": {"r²SCAN": -2.7, "PBEsol": -4.1, "RPBE": -1.8, "spread": 2.3}, "perfect crystal": {"r²SCAN": -22.9, "PBEsol": -25.1, "RPBE": -20.7, "spread": 4.4}}}}, "structures": {"of": "Ni as an interstitial, or on a site beside an interstitial Ru atom, at the boundary, relaxed in r²SCAN", "cell_A": [[4.2623, 7.1544, 0.0], [-4.2623, 7.1544, 0.0], [0.0, 0.0, 24.4834]], "boundary_at_z_A": 12.24, "symbols": "Ru Ru Ru Ru Ru Ru Ru Ru Ru Ru Ru Ru Ru Ru Ru Ru Ru Ru Ru Ru Ru Ru Ru Ru Ru Ru Ru Ru Ru Ru Ru Ru Ru Ru Ru Ru Ru Ru Ru Ru Ru Ru Ru Ru Ru Ru Ru Ru Ru Ru Ru Ru Ru Ru Ru Ru Ru Ru Ru Ru Ru Ru Ru Ru Ru Ru Ru Ru Ru Ru Ru Ru Ru Ru Ru Ru Ru Ru Ru Ru Ru Ru Ru Ru Ru Ru Ru Ru Ru Ru Ru Ru Ru Ru Ru Ru Ru Ru Ru Ru Ru Ru Ru Ru Ru Ru Ru Ru Ni", "lowest_form_A": [[1.07, 2.71, 0.56], [3.2, 4.31, 0.59], [1.07, 0.13, 0.99], [3.2, 1.68, 1.77], [1.07, 2.33, 22.51], [3.2, 6.45, 23.43], [1.07, 4.99, 23.68], [3.2, 1.66, 23.88], [1.07, 9.87, 0.56], [3.2, 11.46, 0.59], [1.07, 7.28, 0.99], [3.2, 8.84, 1.77], [1.07, 9.48, 22.51], [3.2, 13.6, 23.43], [1.07, 12.14, 23.68], [3.2, 8.81, 23.88], [1.07, 4.82, 2.05], [3.2, 6.3, 2.32], [1.07, 2.23, 3.11], [3.2, 3.78, 3.28], [1.07, 6.84, 3.81], [3.2, 1.2, 4.26], [1.07, 4.29, 4.75], [3.2, 5.83, 5.0], [1.07, 1.72, 5.7], [3.2, 3.25, 5.95], [1.07, 6.34, 6.48], [3.2, 0.7, 6.87], [1.06, 3.78, 7.41], [3.2, 5.31, 7.64], [1.08, 1.23, 8.34], [3.2, 2.74, 8.62], [1.06, 5.82, 9.08], [3.2, 0.18, 9.49], [1.07, 3.25, 10.11], [3.2, 4.75, 10.23], [3.2, 2.21, 11.38], [1.01, 5.44, 11.61], [3.2, 4.45, 12.81], [1.06, 2.82, 12.83], [3.2, 6.99, 13.75], [1.04, 5.45, 14.03], [3.2, 2.35, 14.34], [1.1, 0.85, 14.69], [3.2, 4.93, 15.4], [1.07, 3.38, 15.58], [3.2, 0.31, 16.14], [1.06, 5.95, 16.56], [3.2, 2.86, 17.06], [1.08, 1.33, 17.33], [3.2, 5.43, 18.02], [1.07, 3.9, 18.26], [3.2, 0.81, 18.79], [1.06, 6.45, 19.2], [3.2, 3.37, 19.72], [1.07, 1.84, 19.94], [3.2, 5.92, 20.67], [1.07, 4.39, 20.94], [3.2, 1.32, 21.37], [1.06, 6.96, 21.82], [3.2, 3.9, 22.41], [1.07, 11.97, 2.05], [3.2, 13.45, 2.32], [1.06, 9.39, 3.11], [3.2, 10.94, 3.28], [1.07, 14.0, 3.81], [3.2, 8.36, 4.25], [1.06, 11.44, 4.75], [3.2, 12.98, 5.01], [1.06, 8.88, 5.7], [3.2, 10.41, 5.95], [1.06, 13.49, 6.48], [3.2, 7.86, 6.83], [1.06, 10.93, 7.41], [3.2, 12.47, 7.64], [1.06, 8.38, 8.34], [3.2, 9.9, 8.63], [1.07, 12.98, 9.08], [3.2, 7.38, 9.38], [1.06, 10.4, 10.11], [3.2, 11.94, 10.23], [1.01, 7.86, 11.06], [3.2, 9.34, 11.34], [1.11, 12.59, 11.61], [3.2, 11.56, 12.81], [1.07, 9.97, 12.83], [3.2, 14.15, 13.28], [1.09, 12.6, 14.03], [3.2, 9.49, 14.37], [1.04, 8.0, 14.69], [3.2, 12.08, 15.4], [1.06, 10.54, 15.58], [3.2, 7.48, 16.25], [1.07, 13.1, 16.56], [3.2, 10.02, 17.05], [1.06, 8.48, 17.33], [3.2, 12.59, 18.02], [1.06, 11.05, 18.26], [3.2, 7.98, 18.82], [1.07, 13.6, 19.2], [3.2, 10.53, 19.72], [1.06, 9.0, 19.94], [3.2, 13.07, 20.66], [1.06, 11.54, 20.94], [3.2, 8.48, 21.37], [1.07, 14.12, 21.82], [3.2, 11.06, 22.41], [1.12, 0.71, 11.06], [-1.07, -0.4, 11.62]], "top_of_the_easiest_route_A": [[1.07, 2.71, 0.56], [3.2, 4.31, 0.59], [1.07, 0.13, 0.99], [3.2, 1.68, 1.77], [1.07, 2.33, 22.51], [3.2, 6.45, 23.43], [1.07, 4.99, 23.68], [3.2, 1.66, 23.88], [1.07, 9.87, 0.56], [3.2, 11.46, 0.59], [1.07, 7.28, 0.99], [3.2, 8.84, 1.77], [1.07, 9.48, 22.51], [3.2, 13.6, 23.43], [1.07, 12.14, 23.68], [3.2, 8.81, 23.88], [1.06, 4.82, 2.05], [3.2, 6.3, 2.32], [1.06, 2.25, 3.11], [3.2, 3.8, 3.28], [1.06, 6.86, 3.81], [3.2, 1.22, 4.26], [1.07, 4.31, 4.74], [3.2, 5.85, 5.0], [1.07, 1.76, 5.69], [3.2, 3.28, 5.95], [1.06, 6.36, 6.48], [3.19, 0.73, 6.85], [1.06, 3.81, 7.4], [3.2, 5.34, 7.65], [1.07, 1.25, 8.32], [3.2, 2.78, 8.6], [1.05, 5.88, 9.1], [3.19, 0.24, 9.51], [1.07, 3.28, 10.07], [3.21, 4.84, 10.26], [1.08, 0.77, 10.96], [3.18, 2.28, 11.34], [1.03, 5.32, 11.6], [3.18, 4.41, 12.86], [1.08, 2.8, 12.84], [3.03, 6.88, 11.85], [1.06, 5.53, 14.02], [3.26, 2.27, 14.31], [3.18, 4.84, 15.41], [1.1, 3.35, 15.59], [3.19, 0.24, 16.13], [1.08, 5.91, 16.6], [3.21, 2.82, 17.06], [1.08, 1.32, 17.36], [3.2, 5.4, 18.04], [1.08, 3.87, 18.26], [3.2, 0.78, 18.78], [1.07, 6.42, 19.2], [3.2, 3.35, 19.72], [1.07, 1.81, 19.94], [3.2, 5.9, 20.67], [1.07, 4.38, 20.94], [3.2, 1.31, 21.37], [1.07, 6.95, 21.82], [3.2, 3.89, 22.42], [1.06, 11.98, 2.05], [3.2, 13.46, 2.32], [1.06, 9.4, 3.11], [3.2, 10.95, 3.28], [1.06, 14.01, 3.81], [3.2, 8.38, 4.26], [1.06, 11.46, 4.75], [3.2, 13.0, 5.01], [1.06, 8.91, 5.69], [3.2, 10.44, 5.95], [1.06, 13.52, 6.49], [3.2, 7.9, 6.82], [1.06, 10.97, 7.4], [3.19, 12.5, 7.66], [1.05, 8.4, 8.32], [3.19, 9.94, 8.6], [1.07, 13.03, 9.13], [3.21, 7.42, 9.39], [1.06, 10.46, 10.1], [3.19, 12.0, 10.26], [1.02, 7.99, 10.94], [3.21, 9.42, 11.31], [1.09, 12.51, 11.69], [3.26, 11.53, 12.85], [1.09, 9.96, 12.81], [3.24, 14.04, 12.25], [1.6, 13.05, 14.06], [3.2, 9.41, 14.37], [1.05, 7.91, 14.59], [3.28, 11.98, 15.48], [1.08, 10.51, 15.54], [3.14, 7.48, 16.28], [1.07, 13.05, 16.58], [3.2, 9.97, 17.06], [1.04, 8.48, 17.31], [3.21, 12.57, 18.04], [1.07, 11.04, 18.24], [3.19, 7.95, 18.84], [1.07, 13.58, 19.2], [3.19, 10.51, 19.72], [1.06, 8.97, 19.94], [3.2, 13.06, 20.67], [1.07, 11.53, 20.94], [3.2, 8.47, 21.38], [1.06, 14.1, 21.82], [3.2, 11.05, 22.42], [-0.62, -0.3, 13.98], [1.16, 1.03, 14.79]]}, "notes_on_the_results": {"doubts": ["For Ni as an interstitial, or on a site beside an interstitial Ru atom, at the boundary: in this narrow cell it can travel through its periodic image, by a closed row of displaced atoms or by leaving a part of itself behind, which is no lone defect's route. Such forms, and the hops whose proposed paths do so, were set aside. ", "For Ni as an interstitial, or on a site beside an interstitial Ru atom, at the boundary: its highest hop along [4-510] moves 4 atoms at once, by 8.2 Å in all, in a cell only 8.3 Å wide, so its barrier may depend on that width."]}, "run_times": ["search for forms and paths on the learned potential PET-MAD, 31 runs (95 to 109 atoms): 2 to 3,339 s each on 8 vCPUs (AMD EPYC, Intel Xeon).", "search for forms and paths on the learned potential PET-MAD, 3 runs (107 to 109 atoms): 1,830 to 4,912 s each on 16 vCPUs (AMD EPYC).", "force constants on the learned potential PET-MAD, from which DFT's optimiser starts, 34 runs (107 to 109 atoms): 28 to 155 s each on 8 vCPUs (AMD EPYC, Intel Xeon).", "r²SCAN relaxations of forms, paths and saddles in the DFT code, 42 runs (107 to 109 atoms): 23 to 486 s each on one H100.", "r²SCAN single point, with a search for lower electronic states, in the DFT code, 34 runs (95 to 109 atoms): 26 to 73 s each on one H100.", "PBEsol stresses of the perfect crystal, for its lattice, in the DFT code (2 atoms): 13 s on 16 vCPUs (AMD EPYC).", "PBEsol single point, with a search for lower electronic states, in the DFT code, 16 runs (95 to 109 atoms): 17 to 32 s each on one H100.", "RPBE stresses of the perfect crystal, for its lattice, in the DFT code (2 atoms): 13 s on 16 vCPUs (AMD EPYC).", "RPBE single point, with a search for lower electronic states, in the DFT code, 16 runs (95 to 109 atoms): 17 to 27 s each on one H100.", "PBEsol single point, with a search for lower electronic states, in the DFT code, 2 runs (96 to 108 atoms): 238 to 422 s each on 8 vCPUs (AMD EPYC, Intel Xeon).", "RPBE single point, with a search for lower electronic states, in the DFT code, 2 runs (96 to 108 atoms): 251 to 581 s each on 8 vCPUs (AMD EPYC, Intel Xeon).", "r²SCAN relaxations of forms, paths and saddles in the DFT code, 12 runs (95 to 96 atoms): 422 to 2,016 s each on 8 vCPUs (AMD EPYC, AMD EPYC 9755, Intel Xeon, Intel Xeon 6975P-C).", "r²SCAN single point, with a search for lower electronic states, in the DFT code (96 atoms): 1,131 s on 8 vCPUs (AMD EPYC 9755)."]}